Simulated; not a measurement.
{"film": "amorphous In–Ga–Zn oxide (In:Ga:Zn = 5:1:6)", "defect": "an oxygen vacancy", "series": "Oxygen vacancies in amorphous In–Ga–Zn oxide (In:Ga:Zn = 5:1:6), from site to site", "method": "Plane-wave PAW DFT in our DFT code, at the one k-point (¼, ¼, ¼) and at the film's own fixed lattice. r²SCAN found the structures, with the middle of a smooth cutoff at 330 eV in the searches and then at 540 eV. HSE06, DD-PBE0 and HISS are single points at those structures, at 510 eV. DD-PBE0 has 1/ε∞ = 0.256 of exact exchange, by the film's calculated ε∞, and HISS is a double range-separated hybrid. An even number of electrons was relaxed without spin, and then tested for a lower magnetic state in r²SCAN, but in the hybrids only at saddles with a narrow gap. \"HSE06, relaxed\" is no single point, but has each structure converged again in HSE06. At each charge DFT relaxed starting structures about the site, and for a full shell that stayed there a learned potential proposed more. The lowest form at the site was taken, which needn't be the lowest in the cell. Where hops were searched, it then settled, step by step, into any lower minimum that it reaches with its electrons kept, either over less than 0.2 eV or, if that minimum is no hop away, by a way no higher than its lowest hop. Values are for the settled form unless they say otherwise. A vacancy lies at that O site of the perfect film which is left over when all O are matched to those by the least movement, so it can move while trapped electrons stay on some of the same metals. An ionised one often settles at another site, and its main level then includes that move. Annealing, which wasn't done, would let an ionised one find lower sites and the glass close up further about it, and so raise its levels. A formation energy has the Fermi level at the conduction edge, counts O from ½O₂ and H from ½H₂ at rest, and has Kumagai and Oba's correction for a charge's images. A level (q/q′) is the Fermi level at which those charges tie. Levels are counted from the same method's conduction edge in the perfect cell, with its atoms at rest, so a negative one is in the gap and a positive one in the band. That edge is at Γ, from a 2×2×2 mesh. Electrons that spread over more than a quarter of the atoms are the band's, and give no value. Atoms' shares and charges, lengths and harmonic wavenumbers are r²SCAN's. A free energy adds the ideal gas and three modes for each atom that comes or goes, and no other change in the film's vibrations or edges. To see whether the glass itself had relaxed, each full shell's form was undone, with any missing O put back in the best of up to 25 holes. A form one hop away wasn't, and may include such a gain. It's the end of one of the lowest few hops, and others may end lower. In, Ga and Zn count as bonded to O within 2.65, 2.35 and 2.5 Å, and to H within 2.45, 2.2 and 2.25. A bond to O is broken or made if it passes that by 0.15 Å on both sides. Coordinates are in Å from the O, the vacant site, the H or the middle of two H.", "film's_making": "The film is modelled by 7 cubic, periodic and stoichiometric cells of 162 atoms, with no surface and no hydrogen of their own. A learned potential cooled each from a melt, at 10 K/ps from 1,900 to 700 K, at no pressure. 1 more of this film's cells was dropped for beginning to crystallise. r²SCAN relaxed the cells to zero pressure, though a cube keeps a shear stress of about 1 GPa, and aged them: it put a vacancy (neutral, and +2) or a proton at each O, or a hydride beside each metal atom, relaxed, undid that and relaxed again, and kept any form that was over 0.04 eV lower with no O–O or metal–metal bond. A wider search can still find lower ones. A sputtered or ALD film isn't made so, and its structure may differ.", "known_errors": "At 34 sites r²SCAN's search was repeated with twice the effort and another seed. Of their 60 forms, 49 kept their energy within 0.05 eV. Seven came out lower, by up to 0.4 eV (about 30% of r²SCAN's gap), and four higher, by up to 0.75. Forms in five compositions were relaxed again in cells eight times as large, in r²SCAN at the lower cutoff and with no new search. Some bare vacancies then gave their electrons to the band, and fell by 0.4 to 1.5 eV (30% of r²SCAN's gap or more), so the small cell can hold forms that a film wouldn't. They were all three neutral ones whose filled level lay within 0.3 eV of the conduction edge, three of 13 from there to 0.7, and seven of nine at +1 within 0.6, but none of 13 deeper forms. With electrons kept at the defect, 39 levels moved by 0.05 eV (root mean square; 4% of that gap), and 81 formation energies by 0.06, but 20 others, in which more than five atoms move over 0.5 Å, by 0.18 (15%). At the same structures, 16 r²SCAN levels differed in VASP by 0.04 eV, and 40 formation energies by 0.07 (root mean squares; 3 and 5% of the gap). From each method's conduction edge, 29 levels lay on average 0.57 eV higher in r²SCAN than in the RPA with G₀W₀'s edge, and 0.40 higher in HSE06 (19 and 14% of G₀W₀'s gap). DD-PBE0's and HISS's differed from the RPA's by 2 and 5% of it (root mean squares), though their gaps are 17% wider. Where the ionised vacancy barely stays at its site, how far it settles depends on the search. ", "lab_check": "We found no measured thermodynamic level or formation energy of this defect in an amorphous film, so those and their trends with composition are unchecked. In crystalline ZnO, each method makes the vacancy deep, with no stable +1 charge, as is observed. Its filled level's depth there was 32% (1.0 eV) less than its absorption peak's energy in HSE06, which misses our bar of 0.8 eV, and 9 to 11% less in DD-PBE0 and HISS. With no bar set, 53 neutral vacancies' filled levels in amorphous InGaZnO₄ were compared with the mean optical depths of states in two sorts of transistor, which were put down to vacancies only by comparison with DFT. On average HSE06's were 17 and 31% too shallow, DD-PBE0's 36 and 13% too deep, and HISS's within 15%. HSE06's gap of amorphous InGaZnO₄ is 21% under measured ones, and DD-PBE0's and HISS's are 8 to 9% over.", "cell": {"atoms": "In30 Ga6 Zn36 O90", "side_Å": 12.66, "film's_density_g/cm³": 6.14}, "site": "cell 1, site 149 (In2Zn2), an O that was chosen at random, apart from its cell's others", "that_O_in_the_perfect_film": {"its_metals_(and_how_many_O_each_has)": "Zn at 2.02 Å (5 O), Zn at 2.03 Å (5 O), In at 2.17 Å (5 O), In at 2.19 Å (5 O)", "Bader_charge_e": -1.28, "electron's_potential_energy_over_the_mean_at_O_eV": 0.15, "atoms_within_3.5_Å_xyz": "O 0.00 0.00 0.00; Zn 0.70 -1.90 0.02; Zn -0.42 -0.05 1.99; In -1.85 -0.62 -0.94; In 1.77 1.02 -0.79; O -2.41 -0.47 1.05; O 2.44 -0.98 -0.78; O -1.18 -2.60 -0.17; O 0.85 0.95 -2.64; Zn -2.05 2.04 0.60; O -2.28 1.47 -1.32; O -0.96 1.84 2.28; O 2.08 2.08 1.06; O 1.33 0.07 3.15; Zn -0.87 1.86 -2.79; O 1.54 -2.69 1.60"}, "cell's_gap_eV": {"r²SCAN": 1.02, "HSE06": 2.11, "DD-PBE0": 2.85, "HISS": 3.02, "HSE06, relaxed": 2.17}, "calculated_static_permittivity_in_the_correction": 13.6, "charges": [{"charge": "+2", "starting_structures": "28, of which 1 went to another place or bonding", "film's_change": {"furthest_move": "O by 0.99 Å", "move_over_0.5_Å": "7 O, 2 Zn and 2 In", "bonds_broken": "2 In–O and 4 Zn–O", "bonds_made": "5 In–O and 2 Zn–O"}, "atoms_within_3.5_Å_xyz": "Zn 0.51 -1.93 0.14; O 1.90 -0.76 -0.54; O -1.99 0.13 1.02; Zn -0.51 0.04 2.34; In 1.79 1.34 -0.86; O -1.31 -2.25 -0.19; In -2.52 -0.51 -0.88; O 0.92 0.88 -2.65; Zn -2.01 2.14 0.73; O -2.23 1.53 -1.38; O 2.03 2.15 1.04; O -0.86 1.98 2.45; Zn 1.71 -1.74 -2.31; O 1.32 0.02 3.14; Zn -0.84 1.78 -2.83; O 1.48 -2.70 1.63", "formation_energy_eV": {"r²SCAN": 2.5, "HSE06": 2.75, "DD-PBE0": 3.43, "HISS": 3.9, "HSE06, relaxed": 2.85}, "of_which_the_images'_correction_in_r²SCAN_eV": 0.4, "a_lower_form_one_hop_away": {"hop": "the vacancy moves", "barrier_in_r²SCAN_eV": 0.22, "formation_energy_eV": {"r²SCAN": 2.36, "HSE06": 2.59, "DD-PBE0": 3.26, "HISS": 3.69, "HSE06, relaxed": 2.67}}}, {"charge": "+1", "starting_structures": "5, of which 5 gave electrons to the conduction band", "no_form": "r²SCAN found none here, and the hybrids weren't tried."}, {"charge": "0", "starting_structures": "39, of which 20 gave electrons to the conduction band", "trapped_electrons": "weren't traced to particular atoms", "film's_change": {"furthest_move": "O by 0.45 Å", "bonds_broken": "1 In–O", "bonds_made": "1 In–O and 1 Zn–O"}, "atoms_within_3.5_Å_xyz": "Zn 0.57 -2.02 0.09; In -1.88 -0.69 -1.07; O 2.04 -0.90 -0.59; Zn -0.53 -0.03 2.28; O -2.14 -0.25 0.99; In 1.96 1.17 -0.90; O -1.25 -2.62 -0.12; O 0.91 0.87 -2.63; Zn -2.04 2.01 0.62; O -2.25 1.46 -1.33; O 2.07 2.06 1.01; O -0.91 1.87 2.31; O 1.31 0.03 3.14; Zn -0.84 1.79 -2.79; O 1.47 -2.70 1.65; Zn 1.81 -1.87 -2.34", "trapped_electrons'_Kohn–Sham_level_eV": {"r²SCAN": 0.31, "HSE06": 0.09, "DD-PBE0": -0.48, "HISS": -0.01, "HSE06, relaxed": -0.27}, "formation_energy_eV": {"r²SCAN": 3.32, "HSE06": 3.28, "DD-PBE0": 3.39, "HISS": 4.06, "HSE06, relaxed": 3.23}}], "level_(+2/0)_from_the_conduction_edge_eV": {"r²SCAN": 0.41, "HSE06": 0.26, "DD-PBE0": -0.02, "HISS": 0.08, "HSE06, relaxed": 0.19}, "that_level_with_the_lower_forms_one_hop_away_eV": {"r²SCAN": 0.48, "HSE06": 0.34, "DD-PBE0": 0.06, "HISS": 0.19, "HSE06, relaxed": 0.28}, "stable_charge_at_the_conduction_edge,_before_any_hop": {"r²SCAN": "+2", "HSE06": "+2", "DD-PBE0": "0", "HISS": "+2", "HSE06, relaxed": "+2"}, "those_methods_agree_on_it": false, "notes": ["At charge 0, in r²SCAN, HSE06, HISS and relaxed HSE06, the highest filled level lies over the conduction edge or within 0.3 eV of it, so in a larger cell the band may take its electrons.", "At charge 0, the program warns of gap_may_close in HSE06.", "At charge 0, r²SCAN's search found a way under 0.2 eV high on which it gives electrons to the conduction band.", "In DD-PBE0, the other charge is the stable one after that hop."], "note_on_the_runs": "A run of rough relaxations has up to four, with the time of all and the steps of the longest.", "run_times": ["rough r²SCAN relaxations of a search, in our DFT code, 29 runs (161 to 162 atoms): 39 to 590 s each on 8 vCPUs (AMD EPYC).", "relaxations with a learned potential, and not DFT, 2 runs (161 atoms): 6 s each on one shared H100.", "r²SCAN relaxation and single point, in our DFT code, 2 runs (161 atoms): 245 to 340 s each on 8 vCPUs (AMD EPYC).", "single points in HSE06, DD-PBE0, HISS, with the search for lower states, in our DFT code, 3 runs (161 to 162 atoms): 40 to 50 s each on one H200.", "HSE06 relaxation and single point, in our DFT code, 3 runs (161 to 162 atoms): 21 to 30 s each on one H200.", "rough r²SCAN relaxations of a search, in our DFT code, 2 runs (161 atoms): 172 to 201 s each on 4 vCPUs (AMD EPYC).", "the molecule O₂ in each method, in our DFT code (2 atoms): 66 s on one H200.", "r²SCAN force constants by finite differences, in our DFT code (162 atoms): 245 s on 8 vCPUs (AMD EPYC).", "r²SCAN relaxation and single point, in our DFT code (162 atoms): 11 s on one H100.", "single points in r²SCAN, HSE06, DD-PBE0, HISS, with the search for lower states, in our DFT code (162 atoms): 117 s on one H200.", "single points in HSE06, with the search for lower states, in our DFT code (162 atoms): 35 s on one H200."]}